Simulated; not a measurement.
{"formula": "Sr2CuGa7", "space_group": "P-4m2", "property": "Bader charges", "method": {"name": "r²SCAN, with Bader's analysis of the density", "program": "our DFT code", "known_error": "In our tests on over 100 crystals, our DFT code's and VASP's mean charges of an element differed by 0.01 e in the median, and by about 0.3 e at most, in perchlorates, where our DFT code's match a calculation with all the electrons."}, "notes": ["Sites are numbered by element in the order of the structure's list, and are given only where an element's atoms differ by 0.05 e or more.", "A Bader charge is not an oxidation state: in a salt it's usually smaller, and in an alloy it also counts how the atoms share the space.", "Our own script averages the atoms' charges, and gives any maximum of the density on a bond between two like atoms of a non-metal or metalloid to those atoms.", "Electrons between the atoms, as in an electride, count as an atom's unless the density has a maximum there."], "structure": {"cell": {"a": 4.325, "c": 10.802}, "sites": [["Sr", "2g", 0, 0.5, 0.246], ["Cu", "1a", 0, 0, 0], ["Ga", "1b", 0.5, 0.5, 0], ["Ga", "1c", 0.5, 0.5, 0.5], ["Ga", "1d", 0, 0, 0.5], ["Ga", "2g", 0, 0.5, 0.6376], ["Ga", "2g", 0, 0.5, 0.8743]], "relaxed_in": "r²SCAN", "starting_structure": "a calculated one from the Alexandria database"}, "values": {"mean_charges_e": {"Sr": 1.36, "Cu": -0.34, "Ga": -0.34}, "charges_of_unlike_sites_e": {"Ga1": -0.19, "Ga2": -0.22, "Ga3": -0.22, "Ga4": -0.47, "Ga5": -0.4}, "mean_basin_volumes_Å3": {"Sr": 18.9, "Cu": 18.1, "Ga": 20.9}}, "ground_state": {"method": "r²SCAN", "program": "our DFT code", "energy_above_hull_meV_per_atom": 9, "magnetic_order": "none"}, "run_times": {"this_property": ["Our DFT code, r²SCAN single point with Bader charges (10 atoms, 432 k-points): 40 s on 4 vCPUs (AMD EPYC)."]}}